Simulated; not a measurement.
{"formula": "K2SrP4O12", "space_group": "I-4", "property": "point defect", "of": {"defect": "interstitial H"}, "method": {"name": "r²SCAN supercell at one k-point, searched from several starting structures in PBEsol, corrected for its size, and set against HSE06's band edges", "program": "VASP 6.6.1, with our DFT code for the band edges and the permittivity, and pydefect 0.10.1 for the correction", "known_error": "Hydrogen's levels were 0.07 eV from measured ones on average in eight semiconductors, though in wide gaps it came out deep where a shallow state is also seen; formation energies were 0.5 eV off for Schottky and Frenkel pairs, nearly all in halides, and a like calculation of neutral oxygen vacancies was 0.8 eV off."}, "notes": ["Charges from +1 to −1 were calculated, in a supercell of 76 atoms whose images lie 10.5 Å apart. There, at one k-point, VASP relaxed eleven defect structures with PBEsol, and then, with r²SCAN, the best at each charge that the defect held. A relaxation stops, often at its first step in the second functional, once it is predicted to gain under 4 meV more in the first or 8 meV in the second, and that gain is counted. One that runs out of steps may have up to 50 meV left. The size correction (after Kumagai and Oba) uses a static permittivity of 5.5 to 6.1 by axis.", "Only a few of its possible places were calculated, so a lower one may have been missed. Only the nearest neighbours are listed, so longer bonds may be left out. HSE06 often makes so wide a gap too narrow, by a few tenths of an eV or, in the widest, by over 2 eV, so levels may lie further from one edge or both than is given, and one just inside the true gap may be missed. The edges' error also passes into the formation energies of charged states, and of those with a shallow or localised carrier.", "The remaining notes are on the crystal's structure and ground state.", "The gap in r²SCAN is typically 20 to 30% too narrow, by our tests."], "caution": "Some of these results are doubtful; see the notes after them.", "structure": {"cell": {"a": 7.441, "c": 10.164}, "sites": [["K", "4e", 0, 0, 0.1737], ["Sr", "2c", 0, 0.5, 0.25], ["P", "8g", 0.1586, 0.2193, 0.5338], ["O", "8g", 0.0535, 0.8045, 0.5651], ["O", "8g", 0.1134, 0.6926, 0.0415], ["O", "8g", 0.1887, 0.7521, 0.3369]], "relaxed_in": "r²SCAN", "starting_structure": "a measured one from the Crystallography Open Database"}, "values": {"host_band_gap_eV": 7.64, "stable_charges": [1, -1], "transition_levels": [{"charges": "+1/-1", "above_valence_band_eV": 4.31, "below_conduction_band_eV": 3.33}], "formation_energy_with_fermi_level_at_valence_band_top_eV": {"+1": -2.41, "-1": 6.22}, "formation_energy_with_fermi_level_in_mid_gap_eV": 1.41, "growth_for_these_energies": {"favours_the_defect": "most", "chemical_potentials_from_elements_at_0_K_eV": {"H": -0.71}, "in_equilibrium_with": ["H₂ gas at 1000 K and 1 bar"]}}, "ground_state": {"method": "r²SCAN", "program": "our DFT code", "energy_above_hull_meV_per_atom": 0, "magnetic_order": "none"}, "notes_on_the_results": {"notes": ["Aligned by the mean electrostatic potential, HSE06's valence-band top lies 0.84 eV below r²SCAN's, and its conduction-band bottom 0.27 eV above r²SCAN's, whose gap is 6.53 eV with the supercell's settings. Unless it is said below, a deep level stays put while those edges move, so its depth changes by that edge's shift.", "The level (+1/−1) takes more than one electron at once (negative U), and there the charge 0 lies 0.53 eV higher.", "At a charge of +1, it has 1 O at 1.07 Å. At a charge of −1, it has 1 P at 1.40 Å, and one P atom has moved 1.1 Å towards it.", "These further numbers aren't settled. The distortion that traps the electron costs 3.64 eV, so that its light would peak at 1.21 eV.", "With the Fermi level at the valence-band top, the formation energy is 2.44 eV at a charge of 0. By these runs that charge is never stable.", "H₂ is taken as no richer than at 1000 K and 1 bar, and all else is at 0 K. Steam and hydrogen's other gaseous compounds are counted only as solids at 0 K, so in a crystal that hydrogen reduces easily the true formation energy is higher. With the Fermi level less than 2.41 eV above the valence-band top, or less than 1.43 eV below the conduction-band bottom, its energy is below zero, so it would form until it had pushed the Fermi level back."]}, "run_times": {"this_property": ["Our DFT code, r²SCAN single point (19 atoms, 45 k-points): 7 s on 4 vCPUs (Intel Xeon).", "Our DFT code, HSE06 single point with band energies (19 atoms, 16 k-points, bands at 1 k-point): 42 s on 16 vCPUs (Intel Xeon).", "Our DFT code, r²SCAN single point with band energies (19 atoms, 4×4×4 k-mesh, bands at 4 k-points): 13 s on 4 vCPUs (Intel Xeon).", "Our DFT code, r²SCAN DFPT Γ-point phonons, permittivity and Born charges with their ground state (19 atoms, 45 k-points): 7.2 min on 16 vCPUs (Intel Xeon).", "pydefect, finite-size charge corrections, 18 runs: 2 to 5 s each on 4 vCPUs (AMD EPYC), summing to 53 s.", "Its runs, timed or not, include those on the perfect crystal, and any on an element, but not those behind its hull of competing phases."]}}